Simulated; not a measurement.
{"formula": "C7H7Cl2CuNO", "space_group": "P-1", "property": "band gap", "method": {"name": "HSE06, without phonons or spin–orbit coupling", "program": "dft", "known_error": "In our tests on nine magnetic oxides of copper, HSE06's gap was always wider than the measured one, by 1.4 eV on average."}, "notes": ["Excitations within a partly filled d shell can absorb light far below this gap.", "Coordinates of k are in the reciprocal axes of the conventional cell.", "The remaining notes are on the crystal's structure and ground state.", "r²SCAN binds monovalent Cu in oxides too weakly against divalent Cu and the metal, by about 0.1 eV for each Cu atom in our test against measurement. So it makes Cu₂O unstable against CuO and Cu, though the real one is stable. r²SCAN binds monovalent Cu in halides too weakly against divalent Cu and the metal, by 0.3 to 0.5 eV for each Cu atom in our tests against measurement. So it makes the real CuCl, CuBr and CuI unstable, and halides with less Cu too stable.", "r²SCAN+rVV10 can choose the wrong magnetic order, or give one to a crystal that really has none."], "caution": "The crystal's structure or ground state is in some doubt; see the notes after the results.", "values": {"band_gap_eV": 3.12, "gap_type": "direct", "valence_top_at": "zone-boundary point k = (0.5, 0, −0.5)", "conduction_bottom_at": "zone-boundary point k = (0.5, 0, −0.5)", "least_direct_gap_eV": 3.12, "sizes_of_the_largest_moments_within_atomic_spheres_μB": {"Cu": 0.7}}, "structure": {"cell": {"a": 7.668, "b": 7.87, "c": 8.222, "alpha": 103.22, "beta": 112.06, "gamma": 105.14}, "sites": [["N", "2i", 0.1069, 0.3345, 0.2019], ["H", "2i", 0.0761, 0.3308, 0.7847], ["H", "2i", 0.2169, 0.1025, 0.6561], ["H", "2i", 0.2474, 0.9482, 0.328], ["H", "2i", 0.2963, 0.5024, 0.1289], ["H", "2i", 0.3319, 0.045, 0.092], ["H", "2i", 0.3539, 0.9544, 0.6617], ["H", "2i", 0.3792, 0.1015, 0.8766], ["Cu", "2i", 0.2635, 0.4655, 0.4812], ["C", "2i", 0.0311, 0.284, 0.8821], ["C", "2i", 0.0663, 0.8161, 0.8576], ["C", "2i", 0.0977, 0.8548, 0.7014], ["C", "2i", 0.1468, 0.8691, 0.1793], ["C", "2i", 0.1556, 0.3823, 0.0749], ["C", "2i", 0.1961, 0.9223, 0.047], ["C", "2i", 0.2737, 0.0139, 0.7297], ["O", "2i", 0.0358, 0.2499, 0.4615], ["Cl", "2i", 0.3553, 0.6062, 0.7852], ["Cl", "2i", 0.4821, 0.7161, 0.4741]], "relaxed_in": "r²SCAN+rVV10", "starting_structure": "a measured one from the Crystallography Open Database"}, "ground_state": {"method": "r²SCAN+rVV10", "program": "dft", "energy_above_hull_meV_per_atom": 213, "band_gap_eV": 1.51, "magnetic_order": "ferromagnetic", "kind_of_order_is_decided_in_this_method": false}, "notes_on_the_results": {"notes": ["Both edges belong to the majority spin.", "The remaining notes are on the crystal's structure and ground state.", "Its volume ends 6% smaller than in the measured structure from which it began. The calculation leaves out thermal and zero-point expansion.", "The magnetic order is undecided, since the lowest states are too close to rank with confidence.", "The gap depends on the order: in r²SCAN+rVV10 and on the same k-points, another state, with opposed spins and no net moment, has a gap that is 0.05 eV wider."]}, "run_times": {"this_property": ["HSE06 single point with band energies (38 atoms, 3×3×3 k-mesh, bands at 7 k-points, spin-polarised): 60 s on 16 vCPUs (AMD EPYC)."]}}